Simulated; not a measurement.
{"formula": "Ba2GeSe2S2", "space_group": "P2_1/m", "property": "band gap", "method": {"name": "HSE06, without phonons or spin–orbit coupling, but for the values that name the coupling", "program": "dft", "known_error": "In our tests on 150 semiconductors to which it gave 1 to 4 eV, HSE06 missed the measured gap by 0.3 eV on average, and was up to about 1 eV too narrow in ionic ones."}, "notes": ["Coordinates of k are in the reciprocal axes of the conventional cell."], "structure": {"cell": {"a": 6.668, "b": 7.05, "c": 9.115, "beta": 109.85}, "sites": [["Ba", "2e", 0.1761, 0.25, 0.4079], ["Ba", "2e", 0.2943, 0.25, 0.9603], ["Ge", "2e", 0.7007, 0.25, 0.7809], ["Se", "4f", 0.4759, 0.513, 0.7143], ["S", "2e", 0.8575, 0.25, 0.0404], ["S", "2e", 0.9224, 0.25, 0.6478]], "relaxed_in": "r²SCAN+rVV10", "starting_structure": "a calculated one from the Open Quantum Materials Database"}, "values": {"band_gap_eV": 2.64, "gap_type": "indirect", "valence_top_at": "Γ", "conduction_bottom_at": "zone-boundary point k = (0.5, 0, 0)", "least_direct_gap_eV": 2.73, "least_direct_gap_at": "zone-boundary point k = (0.5, 0, 0)", "band_gap_with_spin_orbit_eV": 2.62}, "ground_state": {"method": "r²SCAN+rVV10", "program": "dft", "energy_above_hull_meV_per_atom": 36, "band_gap_eV": 2.11, "magnetic_order": "none"}, "notes_on_the_results": {"notes": ["The gap with spin–orbit coupling is HSE06's, less the 0.02 eV that the coupling takes from the gap in r²SCAN on this structure.", "The remaining notes are on the crystal's structure and ground state.", "The crystal lies 36 meV per atom above another structure of this formula, one from OQMD in space group P2_1/m too but with its atoms arranged differently."]}, "run_times": {"this_property": ["HSE06 single point with band energies (14 atoms, 24 k-points, bands at 3 k-points): 26 s on 16 vCPUs (AMD EPYC).", "r²SCAN single point, 2 runs (14 atoms): 10 s (24 k-points) and 34 s (96 k-points) on 4 vCPUs (Intel Xeon).", "r²SCAN single point with band energies, 2 runs (14 atoms, 24 k-points): 7 s (bands at 33 k-points) and 15 s (bands at 85 k-points) on 16 vCPUs.", "r²SCAN+SOC single point with band energies (14 atoms, 24 k-points, with a search for the band edges over many further k-points): 23 s on 16 vCPUs (AMD EPYC).", "Together these used 22 vCPU-minutes.", "Of these, the runs added for a study of the band edges with spin–orbit coupling (methods run: r²SCAN, r²SCAN+SOC) used 15 vCPU-minutes.", "A calculation may also rest on runs that weren't added for it."]}}